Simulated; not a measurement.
{"material": "amorphous Nb₆₅La₁₈Bi₁₂Si₅ oxide", "family": "optical oxide films and glasses", "design": {"base": "Nb", "second": "Si", "second_percent": 5, "third": "La", "third_percent": 18, "fourth": "Bi", "fourth_percent": 12}, "nominal_atomic_percent": {"Bi": 3.78, "La": 5.67, "Nb": 20.47, "O": 68.5, "Si": 1.57}, "method": "One cell of this glass, which learned potentials quenched from the melt and DFT then relaxed. One cell's values scatter about the glass's. Springs kept the hot anions from pairing. So fast a quench leaves more disorder than a real glass has, and the composition may really crystallise or unmix. VASP then calculated the cells in r²SCAN+rVV10 at one k-point, without spin. A cell counts as relaxed if no force is over 0.15 eV/Å. A learned potential proposes how the ions follow a strain or a field, and directions in which it slides are pinned. That can leave one cell's modulus a fifth too high. The moduli are Voigt's averages, an upper bound. Neighbours are counted within 1.32 times the cation's usual distance to its three nearest anions, and their means are over the cations. The mean bond length averages each kind of bond's median. The formation energy is from the elements' crystals and molecules, whose runs had their own cutoff and k-meshes, with no correction. The electrons' responses are plain r²SCAN's. The spectrum is of independent electrons on a finer mesh, with the empty bands raised by HSE06's shift. Tauc's line is fitted where α is 30,000 to 200,000 per cm, and no gap is given where it ends well below the cells' lowest transitions. The index is at 633 nm, from ε∞ in a finite field, with that spectrum's dispersion.", "check_against_measurements": {"summary": "Against measurements on dense films and bulk glasses of oxides and oxynitrides, this method's mean error, and its root-mean-square error in a change, were: density 1% low and 5% (45 cases); Young's modulus 18% low and 21% (29 cases); index 1% high and 3% (34 cases); dielectric constant κ 3% low and 37% (76 cases); Tauc gap 13% low and 23% (31 cases, and 1 with no value). Over amorphous materials of all sorts, they were 1% high and 2% for 50 bond lengths, and 1% high and 13% for 53 coordination numbers. No formation energy or thermal conductivity was compared.", "properties": {"density": {"bar": "met", "least_change_taken_as_resolved": "12%"}, "Young's modulus": {"bar": "missed, with an error in a change of 21% (23% among films), against a bar of 11% and 64% for predicting no change", "least_change_taken_as_resolved": "26%"}, "refractive index": {"bar": "missed, with an error in a change of 4.1% among films, against a bar of 3.5% and 19% for predicting no change", "least_change_taken_as_resolved": "7%"}, "dielectric constant κ": {"bar": "missed, with an error in a change of 37% (45% among films), against a bar of 15% and 90% for predicting no change", "least_change_taken_as_resolved": "57%"}, "Tauc gap": {"bar": "missed, with an error in a change of 23%, against a bar of 9% and 39% for predicting no change", "least_change_taken_as_resolved": "26%"}, "mean bond length": {"bar": "missed, with an error in a change of 2.7% among films, against a bar of 2% and 22% for predicting no change", "least_change_taken_as_resolved": "4%"}, "mean coordination number": {"bar": "missed, with an error in a change of 13% (15% among films), against a bar of 10% and 69% for predicting no change", "least_change_taken_as_resolved": "17%"}}}, "atoms_in_the_cell": {"Bi": 4, "La": 6, "Nb": 20, "O": 67, "Si": 1}, "density_g_per_cm3": 5.267, "youngs_modulus_gpa": 60.991, "mean_coordination": 5.871, "mean_bond_length_angstrom": 2.133, "formation_energy_ev_per_atom": -2.899, "static_dielectric_constant": 21.159, "refractive_index": 2.125, "tauc_gap_ev": 4.036, "bulk_modulus_gpa": 51.184, "shear_modulus_gpa": 23.433, "electronic_dielectric_constant": 4.305, "hse06_gap_between_levels_at_gamma_ev": 4.302, "failures": [], "structure_from_the_learned_potential": {"cubic_cell_side_angstrom": 11.414, "positions_angstrom": {"Bi": [[8.641, 3.72, 4.689], [5.396, 6.634, 10.353], [0.173, 8.231, 6.268], [8.47, 0.185, 6.255]], "La": [[9.943, 9.704, 9.266], [3.967, 0.869, 6.598], [4.8, 5.037, 4.65], [7.975, 1.712, 0.926], [1.177, 3.963, 6.61], [1.589, 3.53, 10.387]], "Nb": [[10.237, 6.974, 3.324], [6.264, 9.479, 7.996], [6.24, 10.93, 3.547], [2.071, 11.194, 10.496], [4.582, 3.808, 0.822], [10.689, 4.08, 1.911], [10.688, 0.919, 3.175], [0.645, 0.557, 7.788], [3.093, 8.817, 0.898], [3.35, 7.466, 7.264], [1.557, 7.373, 9.951], [6.796, 1.009, 9.172], [9.527, 2.715, 8.272], [7.519, 5.536, 1.759], [4.66, 3.961, 8.216], [7.557, 7.788, 5.046], [8.338, 8.753, 1.255], [2.278, 3.323, 2.94], [2.619, 11.021, 3.384], [9.621, 5.819, 7.389]], "O": [[2.799, 1.454, 3.337], [5.668, 5.406, 1.188], [2.293, 7.184, 0.351], [6.597, 0.38, 10.79], [9.72, 0.264, 1.821], [9.687, 7.816, 4.944], [2.331, 10.72, 1.027], [0.294, 11.395, 9.924], [9.807, 5.814, 1.687], [0.051, 2.514, 8.613], [7.917, 2.023, 7.214], [7.421, 9.534, 4.432], [2.787, 1.4, 10.589], [10.015, 0.782, 7.737], [1.001, 4.726, 2.332], [7.076, 4.673, 3.43], [9.861, 7.605, 7.945], [3.584, 7.118, 9.168], [8.1, 4.116, 0.826], [2.927, 10.774, 5.126], [3.56, 5.708, 6.777], [8.429, 2.022, 9.765], [2.537, 8.847, 2.894], [2.379, 11.405, 8.405], [0.674, 7.257, 3.767], [1.396, 1.498, 6.402], [0.033, 10.263, 7.248], [9.435, 2.795, 2.758], [6.267, 8.516, 9.49], [10.054, 3.708, 6.637], [7.481, 8.601, 6.875], [5.525, 2.449, 8.973], [4.792, 8.47, 0.741], [7.804, 10.78, 8.437], [7.009, 1.05, 3.008], [11.384, 5.977, 6.635], [1.616, 7.974, 7.963], [4.517, 10.723, 2.844], [10.034, 8.475, 2.126], [2.754, 9.343, 10.387], [9.796, 1.107, 4.812], [10.139, 5.08, 4.038], [0.078, 8.335, 10.313], [4.203, 3.766, 2.801], [2.796, 3.483, 8.271], [5.713, 2.481, 0.663], [2.704, 3.24, 0.986], [5.907, 7.108, 4.988], [5.892, 0.055, 5.35], [1.008, 5.684, 9.594], [0.645, 11.058, 3.442], [8.783, 9.659, 11.177], [2.429, 7.924, 5.49], [3.3, 6.375, 3.514], [8.086, 7.088, 3.158], [9.252, 4.622, 8.826], [4.909, 3.302, 6.485], [7.114, 9.892, 1.995], [10.922, 3.404, 0.266], [8.254, 5.874, 6.135], [0.465, 2.377, 2.765], [5.762, 5.446, 8.511], [4.12, 4.477, 10.472], [5.401, 11.27, 8.18], [2.419, 3.918, 4.7], [7.565, 7.157, 0.557], [4.67, 8.793, 7.116]], "Si": [[2.31, 7.529, 3.877]]}}, "structure_relaxed_by_dft": {"cubic_cell_side_angstrom": 11.341, "positions_angstrom": {"Bi": [[8.529, 3.598, 4.656], [5.395, 6.623, 10.354], [0.16, 8.188, 6.19], [8.391, 0.085, 6.228]], "La": [[9.856, 9.663, 9.182], [3.941, 0.886, 6.606], [4.764, 4.996, 4.597], [7.948, 1.532, 0.951], [1.166, 3.938, 6.568], [1.542, 3.517, 10.315]], "Nb": [[10.216, 6.896, 3.23], [6.19, 9.438, 7.964], [6.242, 10.878, 3.565], [2.037, 11.12, 10.457], [4.582, 3.739, 0.795], [10.453, 3.968, 1.799], [10.616, 0.89, 3.234], [0.616, 0.569, 7.737], [3.12, 8.765, 0.904], [3.325, 7.41, 7.225], [1.559, 7.351, 9.9], [6.713, 1.037, 9.138], [9.42, 2.688, 8.225], [7.545, 5.52, 1.774], [4.61, 4.001, 8.145], [7.537, 7.731, 5.04], [8.289, 8.756, 1.269], [2.178, 3.376, 2.846], [2.609, 10.988, 3.376], [9.55, 5.786, 7.341]], "O": [[2.722, 1.489, 3.289], [5.743, 5.316, 1.113], [2.276, 7.154, 0.382], [6.533, 0.321, 10.729], [9.639, 0.13, 1.931], [9.643, 7.714, 4.878], [2.326, 10.654, 1.053], [0.263, 0.026, 9.881], [9.802, 5.861, 1.57], [0.045, 2.531, 8.516], [7.837, 1.979, 7.19], [7.473, 9.475, 4.361], [2.786, 1.38, 10.49], [9.905, 0.759, 7.821], [0.889, 4.69, 2.152], [6.995, 4.675, 3.417], [9.84, 7.596, 7.848], [3.561, 7.079, 9.132], [8.301, 4.022, 1.009], [2.954, 10.725, 5.121], [3.56, 5.625, 6.785], [8.322, 2.066, 9.752], [2.558, 8.816, 2.896], [2.323, 11.296, 8.341], [0.71, 7.16, 3.695], [1.376, 1.502, 6.341], [11.291, 10.235, 7.142], [9.341, 2.638, 2.789], [6.263, 8.482, 9.463], [9.919, 3.712, 6.583], [7.442, 8.602, 6.814], [5.441, 2.448, 8.895], [4.824, 8.361, 0.737], [7.72, 10.74, 8.385], [6.965, 1.126, 3.114], [11.301, 5.943, 6.546], [1.604, 7.952, 7.908], [4.524, 10.699, 2.862], [9.986, 8.464, 2.125], [2.808, 9.301, 10.335], [9.764, 1.147, 4.886], [9.988, 4.982, 3.894], [0.118, 8.381, 10.259], [4.168, 3.745, 2.743], [2.75, 3.462, 8.232], [5.752, 2.441, 0.634], [2.694, 3.185, 0.938], [5.868, 7.095, 4.912], [5.991, 0.004, 5.446], [0.961, 5.678, 9.518], [0.649, 10.963, 3.5], [8.736, 9.679, 11.135], [2.486, 7.796, 5.427], [3.311, 6.314, 3.356], [8.05, 7.042, 3.089], [9.202, 4.617, 8.796], [4.857, 3.276, 6.416], [7.066, 9.958, 1.959], [10.786, 3.188, 0.214], [8.153, 5.876, 6.113], [0.415, 2.363, 2.714], [5.766, 5.425, 8.456], [4.112, 4.454, 10.393], [5.304, 11.189, 8.204], [2.331, 3.971, 4.608], [7.54, 7.152, 0.542], [4.641, 8.73, 7.062]], "Si": [[2.337, 7.459, 3.813]]}}, "run_times": ["melt and quench on the learned potential PET-MAD-S 1.6 (with VASP's single points, to correct its pressure), 6 runs (98 to 102 atoms): 5,973 to 7,941 s each on 4 vCPUs (AMD EPYC).", "r²SCAN+rVV10 relaxation in VASP, 6 runs (98 to 102 atoms): 466 to 3,952 s each on 16 vCPUs (AMD EPYC, Intel Xeon).", "r²SCAN response to a field in VASP, 4 runs (98 to 102 atoms): 1,937 to 4,848 s each on 16 vCPUs (AMD EPYC, Intel Xeon).", "r²SCAN response to a field in VASP (again, by damped steps, as the Born charges had missed their sum rule), 3 runs (98 to 102 atoms): 4,128 to 6,035 s each on 16 vCPUs (AMD EPYC).", "r²SCAN+rVV10 force constants in VASP, 4 runs (98 to 102 atoms): 423 to 1,045 s each on 16 vCPUs (AMD EPYC).", "r²SCAN+rVV10 elastic constants in VASP, 6 runs (98 to 102 atoms): 1,065 to 1,895 s each on 16 vCPUs (AMD EPYC, Intel Xeon).", "HSE06 levels in VASP, 4 runs (98 to 102 atoms): 321 to 432 s each on 16 vCPUs (AMD EPYC, Intel Xeon).", "r²SCAN optical spectrum in VASP, 4 runs (98 to 102 atoms): 701 to 1,316 s each on 16 vCPUs (AMD EPYC, Intel Xeon)."]}